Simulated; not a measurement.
{"formula": "LaRhAl11", "space_group": "C2/m", "property": "orbital make-up of the electronic states", "method": {"name": "r²SCAN, with Löwdin's projections of the states", "program": "our DFT code", "known_error": "In our tests on 61 crystals, our DFT code and VASP agreed within 0.05 eV on a centre and 1 point on a share nine times in ten, but another choice of orbitals often changes a share by 10 to 60% of itself, and typically moves a centre by 0.1 eV, or by 0.3 for an early metal's d and 0.7 for a metal's p."}, "notes": ["Our DFT code projects the states on free atoms' orbitals, made orthogonal by Löwdin's method, and our own script averages over energy, so counts and shares are approximate.", "A shell's centre is the mean energy of the middle 80% of its filled states, over all its element's atoms, and its marks are the means around their 10% and 90% points. Its count includes its share of the bonds, so a formally empty shell has one too.", "Energies are from the Fermi level, and states are counted down to −12 eV, or −17 for La 5d and Al 3p. A shell may have gaps between its marks, so its centre is a mean and needn't be a level. Weight in a distant band can pull a mark far out, and the centre too.", "Densities of states are of both spins, and are converged to about 5%, except beside narrow peaks and in dips. Those at the Fermi level are averaged over about 0.1 eV, so beside a steep edge they take in its tail.", "The rest of the states lies in shells that aren't named, such as most elements' outer s, or in no orbital, as between the atoms. Most metals' empty p shells aren't projected on, so their neighbours' counts and shares take in part of that weight.", "The d shell of La is wide enough to take in part of the neighbours' states, so its weight in the filled states and at the Fermi level can be too high.", "The f shell of La is empty in the free atom, so its count is mixed in from other states, and its weight in the filled states and at the Fermi level depends much on the projection."], "values": {"filled_shells": {"La 5d": {"electrons_per_atom": 2.4, "centre_eV": -2.75, "lower_mark_eV": -6.5, "upper_mark_eV": -0.5}, "La 4f": {"electrons_per_atom": 0.2, "centre_eV": -1.24, "lower_mark_eV": -4.2, "upper_mark_eV": -0.1}, "Rh 4d": {"electrons_per_atom": 8.5, "centre_eV": -3.54, "lower_mark_eV": -5.5, "upper_mark_eV": -1.6}, "Al 3p": {"electrons_per_atom": 2.1, "centre_eV": -4.27, "lower_mark_eV": -8.6, "upper_mark_eV": -1.0}}, "states_at_the_fermi_level_per_eV_per_atom": 0.37, "mean_states_per_eV_per_atom_in_ranges_from_the_fermi_level": {"−1.5 to 0 eV": 0.34, "−0.3 to 0 eV": 0.36, "0 to 0.3 eV": 0.4, "0 to 1.5 eV": 0.46}, "shares_at_the_fermi_level_percent": {"Al 3p": 49, "La 5d": 12, "Rh 4d": 7, "La 4f": 3, "the rest": 28}, "states_at_the_fermi_level_per_eV_per_atom_of_its_element": {"La 5d": 0.56, "La 4f": 0.17, "Rh 4d": 0.35, "Al 3p": 0.22}}, "structure": {"cell": {"a": 5.178, "b": 12.679, "c": 7.238, "beta": 110.25}, "sites": [["La", "2a", 0, 0, 0], ["Rh", "2d", 0, 0.5, 0.5], ["Al", "2c", 0, 0, 0.5], ["Al", "4e", 0.25, 0.25, 0], ["Al", "8j", 0.1114, 0.3892, 0.2329], ["Al", "8j", 0.1833, 0.1754, 0.3595]], "relaxed_in": "r²SCAN", "starting_structure": "a calculated one from the Alexandria database"}, "ground_state": {"method": "r²SCAN", "program": "our DFT code", "energy_above_hull_meV_per_atom": 35, "magnetic_order": "none"}, "notes_on_the_results": {"notes": ["Within 1.5 eV of the Fermi level the density of states, per eV and atom and averaged over about 0.1 eV, is highest (0.54) at the upper end of that range. Within 1.5 eV of the Fermi level it is lowest (0.29) at −1.15 eV."]}, "run_times": {"this_property": ["Our DFT code, r²SCAN single point with density of states (13 atoms, 384 k-points, 2,250-point k-mesh for the density of states): 44 s on 16 vCPUs (AMD EPYC)."]}}